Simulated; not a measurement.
{"formula": "FeRu5Ga6", "space_group": "Immm", "property": "relaxed structure and formation energy", "method": {"name": "r²SCAN", "program": "dft", "known_error": "On magnetic metals in our tests, it missed measured formation enthalpies by 0.08 eV per atom and volumes by 2% on average. Its competing phases and elements may have used any of our builds. Put on one zero, their energies agreed within 0.13 meV per atom in nine of ten, but about one magnetic run in fifty ended in another state."}, "notes": ["A learned potential took the relaxation's first steps, and DFT finished it. No distortion of lower symmetry was looked for, except any that an order of spins or orbitals brings, so the crystal may be unstable against one.", "The hull is built from a list of measured and predicted phases of these elements, in the same method. Most of those were relaxed by a learned potential and then loosely by DFT, which in a few left the potential's cell as it was.", "In our tests the cohesive energies of 22 transition metals missed by 0.4 eV per atom on average, and a compound carries its elements' errors in proportion.", "The states at the Fermi level are averaged over about 0.1 eV.", "A label such as Ru1 counts that element's sites, in the structure's order.", "Our list of phases has no other structure of this formula, so none was compared.", "r²SCAN puts the magnetic metals Cr, Fe and Co too low in energy beside many of their compounds, so one that has been made can seem unstable, most of all where that element is among its competing phases. In our tests, the formation energies of CoSb, Co₂P, Zr₂Co, HfCo₂, FeGe, FeSi and Cr₃Si lay about 0.1 to 0.2 eV per atom above measured ones, but those of Pt's alloys with Cr or Fe (CrPt₃, FePt, FePt₃ and Fe₃Pt) lay about as far below.", "r²SCAN can give a metal moments that are too large, or that the real one lacks, and can choose the wrong order."], "caution": "Some of these results are doubtful; see the notes after them.", "structure": {"cell": {"a": 4.208, "b": 6.096, "c": 12.669}, "sites": [["Fe", "2a", 0, 0, 0], ["Ru", "2d", 0.5, 0, 0.5], ["Ru", "4i", 0, 0, 0.3294], ["Ru", "4j", 0.5, 0, 0.1502], ["Ga", "4h", 0, 0.2292, 0.5], ["Ga", "8l", 0, 0.2598, 0.1719]], "relaxed_in": "r²SCAN", "before_relaxation": {"source": "a calculated one from the Alexandria database", "space_group": "Immm", "cell": {"a": 4.25, "b": 6.097, "c": 12.821}, "sites": [["Fe", "2a", 0, 0, 0], ["Ru", "2d", 0.5, 0, 0.5], ["Ru", "4i", 0, 0, 0.3301], ["Ru", "4j", 0.5, 0, 0.1537], ["Ga", "4h", 0, 0.2368, 0.5], ["Ga", "8l", 0, 0.2556, 0.1697]]}}, "values": {"formation_energy_eV_per_atom": -0.318, "energy_above_hull_meV_per_atom": 32, "cohesive_energy_eV_per_atom": 4.75, "band_gap_eV": 0.0, "states_at_fermi_level_per_eV_per_atom": 0.29, "unenhanced_sommerfeld_coefficient_mJ_per_K2_per_mol_of_atoms": 0.67, "density_g_per_cm3": 10.01, "volume_Å3_per_atom": 13.54, "magnetic_order": "antiferromagnetic", "kind_of_order_is_decided_in_this_method": false, "net_moment_μB_per_formula_unit": 0.0, "dimensions_of_bonding": 3, "is_polar": false, "nearest_neighbours_Å": {"Ru–Ga": 2.52, "Fe–Ga": 2.67}, "neighbours": {"Fe": "8 Ga (4 at 2.67 and 4 at 2.69 Å) and 6 Ru (4 at 2.84 and 2 at 3.05 Å)", "Ru1": "8 Ga (4 at 2.53 and 4 at 2.62 Å), 4 Ru at 3.02 Å and 2 Fe at 3.05 Å", "Ru2": "8 Ga (2 at 2.55, 4 at 2.56 and 2 at 2.57 Å) and 6 Ru (2 at 3.02, 2 at 3.06 and 2 at 3.10 Å)", "Ru3": "8 Ga (2 at 2.52, 4 at 2.65 and 2 at 2.69 Å), 2 Fe at 2.84 Å and 4 Ru (2 at 3.06 and 2 at 3.10 Å)", "Ga1": "6 Ru (2 at 2.52, 2 at 2.53 and 2 at 2.57 Å), 2 Fe at 2.67 Å and 5 Ga (1 at 2.79 and 4 at 3.03 Å)", "Ga2": "7 Ru at 2.55 to 2.69 Å, 1 Fe at 2.69 Å and 5 Ga (2 at 2.89, 1 at 2.93 and 2 at 3.03 Å)"}, "lowest_mixture_of_other_formulas": [{"formula": "RuGa2", "space_group": "Fddd", "share_of_atoms": 0.5, "formation_energy_eV_per_atom": -0.439, "structure_is_from": "the Materials Project"}, {"formula": "FeRu4Ga3", "space_group": "I4/mmm", "share_of_atoms": 0.333, "formation_energy_eV_per_atom": -0.28, "structure_is_by_analogy": true}, {"formula": "Ru2FeGa", "space_group": "Fm-3m", "share_of_atoms": 0.167, "formation_energy_eV_per_atom": -0.226, "structure_is_from": "the Materials Project"}], "energy_above_that_mixture_meV_per_atom": 32}, "notes_on_the_results": {"notes": ["The formation energy is relative to ferromagnetic bcc Fe, hcp Ru and α-Ga.", "The magnetic order is undecided, since the lowest states are too close to rank with confidence."]}, "run_times": {"relaxation_and_ground_state": ["The learned potential PET-OMat, first guess at the structure, which DFT may not use (12 atoms): 8 s on 4 vCPUs (Intel Xeon).", "r²SCAN single point, 4 runs (12 atoms): from 12 s (192 k-points, light settings) to 23 s (192 k-points, spin-polarised, light settings) on 4 vCPUs (AMD EPYC), summing to 74 s.", "r²SCAN single point, 7 runs (spin-polarised): from 9 s (12 atoms, 288 k-points, light settings) to 31 s (24 atoms, 270 k-points) on 16 vCPUs (AMD EPYC), summing to 2.0 min.", "r²SCAN relaxation (12 atoms, 243 k-points, spin-polarised, 5 steps): 20 s on 16 vCPUs (AMD EPYC).", "r²SCAN single point with band energies (24 atoms, 270 k-points, bands at 130 k-points, spin-polarised): 63 s on 16 vCPUs (AMD EPYC).", "Together these used 60 vCPU-minutes."]}}